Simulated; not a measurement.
{"formula": "SrGa2(SeO3)4", "space_group": "P-1", "property": "elastic stiffness", "method": {"name": "r²SCAN, from the stresses under strains of about 1% with the atoms relaxed, at 0 K", "program": "dft", "known_error": "In our tests of r²SCAN on semiconductors and insulators without moments, the bulk modulus was typically 6% from the measured one (167 crystals), and the shear modulus 4%, mostly too high (57)."}, "notes": ["The constants are the independent ones, in Voigt's notation, with x along a and y in the plane of a and b.", "The first three moduli are a polycrystal's, as Hill's means of Reuss's and Voigt's bounds, and they give the sound speeds and the Debye temperature. The hydrostatic bulk modulus is a single crystal's, in the limit of zero pressure. The minimum conductivity is Cahill's estimate of what vibrations alone would carry in the same solid fully disordered, at high temperature, and isn't the crystal's.", "An elastically stable crystal can still have unstable vibrations.", "The remaining notes are on the crystal's structure and ground state.", "The gap in r²SCAN is typically 20 to 30% too narrow, by our tests."], "values": {"bulk_modulus_GPa": 61.4, "shear_modulus_GPa": 33.8, "young_modulus_GPa": 85.7, "poisson_ratio": 0.27, "elastically_stable": true, "elastic_constants_GPa": {"C11": 150, "C12": 39.5, "C13": 41.5, "C22": 84.6, "C23": 40.0, "C33": 99.7, "C44": 35.8, "C55": 37.0, "C66": 34.5, "C14": -5.2, "C15": 2.7, "C16": 10.8, "C24": 11.3, "C25": -4.6, "C26": 1.1, "C34": 5.2, "C35": 4.0, "C36": 9.5, "C45": 6.3, "C46": 0.1, "C56": 4.3}, "density_g_per_cm3": 4.66, "hydrostatic_bulk_modulus_GPa": 58.7, "bulk_modulus_bounds_GPa": [58.7, 64.1], "shear_modulus_bounds_GPa": [31.9, 35.7], "universal_anisotropy_index": 0.69, "bulk_over_shear_modulus": 1.82, "young_moduli_along_x_y_z_GPa": [120, 59.3, 74.7], "linear_compressibilities_along_x_y_z_per_TPa": [2.95, 8.16, 5.93], "longitudinal_sound_speed_km_per_s": 4.78, "transverse_sound_speed_km_per_s": 2.69, "mean_sound_speed_km_per_s": 3.0, "debye_temperature_K": 372, "minimum_lattice_thermal_conductivity_W_per_m_K": 0.98}, "structure": {"cell": {"a": 5.148, "b": 6.886, "c": 14.879, "alpha": 85.79, "beta": 89.32, "gamma": 84.36}, "sites": [["Sr", "2i", 0.0725, 0.0067, 0.2507], ["Ga", "1a", 0, 0, 0], ["Ga", "1b", 0, 0, 0.5], ["Ga", "2i", 0.466, 0.4982, 0.249], ["Se", "2i", 0.0325, 0.5559, 0.6218], ["Se", "2i", 0.0372, 0.4445, 0.8797], ["Se", "2i", 0.4617, 0.1975, 0.5856], ["Se", "2i", 0.4849, 0.1961, 0.0834], ["O", "2i", 0.0015, 0.282, 0.9688], ["O", "2i", 0.0705, 0.7148, 0.5316], ["O", "2i", 0.121, 0.6516, 0.2061], ["O", "2i", 0.1927, 0.6519, 0.7073], ["O", "2i", 0.2027, 0.063, 0.6043], ["O", "2i", 0.2166, 0.9286, 0.8933], ["O", "2i", 0.2864, 0.3843, 0.3521], ["O", "2i", 0.2944, -0.0113, 0.4166], ["O", "2i", 0.2994, 1.0039, 0.081], ["O", "2i", 0.3606, 0.3929, 0.8561], ["O", "2i", 0.3972, 0.2542, 0.1907], ["O", "2i", 0.4958, 0.7514, 0.3051]], "relaxed_in": "r²SCAN", "starting_structure": "a calculated one from the Open Quantum Materials Database"}, "ground_state": {"method": "r²SCAN", "program": "dft", "energy_above_hull_meV_per_atom": 0, "magnetic_order": "none"}, "run_times": {"this_property": ["r²SCAN relaxation in a fixed cell for the elastic constants, 13 runs (38 atoms, 36 k-points): from 45 s (3 steps) to 1.9 min (6 steps) on 16 vCPUs (Intel Xeon), summing to 18 min."]}}